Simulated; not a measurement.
{"material": "amorphous SiO₂/largely crystalline HfO₂ with an oxide layer of 75% Sn and 25% Sr", "family": "dipole layers between amorphous silica and largely crystalline hafnia", "design": {"dopant": "Sr", "codopant": "Sn", "share": 75}, "added_cations_1e14_per_cm2": {"Sn": 5.44, "Sr": 1.81}, "method": "Learned potentials made this structure. NEP89 quenched the two films, and PET-MAD relaxed them, and then, with every mass set to 25 u, melted the middle of the stack at 5000 K, held it at 3200 K for 4.5 ps, cooled it to 1400 K in 9 ps and then to 100 K, and relaxed it. r²SCAN at 500 eV (PAW, Γ point, dipole correction) then relaxed it for up to 12 steps, towards 0.12 eV/Å. Atoms tagged 0 stayed where the potentials put them, and those tagged 2 moved as one body. The undoped stacks' and crystalline oxides' values were calculated beforehand in the DFT code, with the same PAW files. A threshold shift is the vacuum step of a blank, which is the same stack with a layer of HfO₂, less this stack's.", "check_against_measurements": "This method missed its check: for six elements, differences between mean shifts were 0.32 V off, where 0.25 was allowed and predicting no change gives 0.44. That supports a large change's direction, and not its size. The other quantities are unchecked. No measured shift was compared for Sn. Measured with Sr alone, in other stacks: the most negative of five caps of unknown dose (Kirsch et al., Applied Physics Letters, 2008), whose shifts were 0.25 to 0.6 V in size (Sivasubramani et al., VLSI Symposium 2007).", "limits": "There is no silicon channel, gate metal or fixed charge, and the layer was put at the interface by hand. The potentials have no explicit long-range electrostatics. PET-MAD's energies favour large dipoles more than r²SCAN's do, so it probably exaggerates differences between layers. The slab's free faces can set its gap. The melt's height is fixed by an assumed volume for each oxide, which the added thickness mostly repeats.", "note": "This is one small glass. Its step scatters from glass to glass by 0.6 to 1.2 V, depending on the layer, so only the mean of many is a prediction. A state's shares are as the DFT code divides it among the atoms, and another division would give other shares.", "zero_of_the_shifts": "The blank only adds HfO₂ to HfO₂, which should shift nothing, yet its vacuum step lies 0.26 ± 0.05 V from that of the stack with no layer, for an unknown cause. So the zero of these shifts is unsure by about that much, and those from the blank were mostly more negative than the measured ones.", "threshold_shift_of_all_cells_V": {"mean": -0.288, "standard_error": 0.073, "cells": 123, "mean_from_the_stack_with_no_layer": -0.022}, "r2SCAN": {"vacuum_step_hafnia_less_silica_eV": -1.241, "slab_gap_eV": 1.92, "highest_filled_state_shares": {"O": 0.94, "Si": 0.0, "Hf": 0.06, "Sn": 0.0, "Sr": 0.0}, "lowest_empty_state_shares": {"O": 0.59, "Si": 0.01, "Hf": 0.03, "Sn": 0.36, "Sr": 0.02}, "threshold_shift_V": 0.151, "largest_force_left_eV_per_angstrom": 0.632, "dopants": {"Sn": {"effective_coordination_number": 4.6, "oxygen_bond_angstrom": 2.022, "share_of_its_oxygens_on_Si": 0.19, "share_of_its_oxygens_on_Hf": 0.62}, "Sr": {"effective_coordination_number": 5.94, "oxygen_bond_angstrom": 2.646, "share_of_its_oxygens_on_Si": 0.25, "share_of_its_oxygens_on_Hf": 0.42}}, "Si_O_Si_bridges": 46, "oxygens_on_one_Si": 5, "O_O_bonds": 0}, "structure_from_the_learned_potentials": {"cell_angstrom": [10.5, 10.5, 30.0], "elements": "O O O Si O O Si Si O O O O O O Si O O Si Si O O O Si O O Si Si Si Si O O O Si Si O O O O O O O O O Si O Si O O O O O O Si Si Si O Si O Si O Si O O Si O Si Si O O O O O O O Hf Hf O O O Hf O O O Hf O Hf Hf O O O O Hf O Hf O O Hf O Hf O Hf O O Hf O Hf O O O O O O Hf O O O O Hf Hf Hf O O O O O Hf O Hf O O O Hf Hf Hf O O Hf O Hf O O O O O O O O O Sn Sr O O O O O O Sn Sn O Sn Sr O Sn O Sn O", "tags": "0101010001001100011110011111000000101000011100110011001110000000111100112121111221111222211111112111122221221222211122112221111212112112212211211111111111111111111111", "positions_angstrom": [[1.491, 1.993, 9.109], [3.925, 0.891, 18.32], [9.067, 2.102, 5.603], [2.431, 7.584, 12.029], [9.126, 8.83, 7.76], [8.677, 10.457, 15.776], [10.117, 4.784, 8.484], [3.852, 3.66, 6.772], [1.049, 8.034, 7.827], [5.003, 8.624, 10.402], [8.272, 7.332, 5.76], [5.706, 0.946, 8.33], [7.503, 2.328, 9.9], [0.399, 10.151, 9.17], [5.2, 6.271, 7.386], [8.322, 10.027, 5.565], [3.523, 3.583, 8.332], [0.894, 0.833, 10.097], [1.377, 5.035, 11.746], [1.984, 4.299, 10.428], [8.95, 8.798, 11.98], [2.605, 4.09, 5.859], [10.39, 8.672, 8.763], [0.986, 8.218, 12.391], [7.573, 4.028, 18.13], [9.437, 1.567, 12.467], [7.732, 9.783, 11.78], [8.261, 3.562, 10.637], [1.323, 4.971, 6.234], [8.034, 4.657, 5.956], [4.728, 7.453, 6.38], [4.507, 6.543, 8.834], [7.152, 0.854, 9.081], [3.943, 8.838, 6.676], [2.626, 7.678, 10.416], [4.949, 4.838, 6.682], [9.555, 4.294, 9.961], [9.481, 3.463, 7.78], [6.614, 1.457, 5.884], [8.233, 0.871, 7.862], [0.058, 4.29, 5.494], [7.335, 10.214, 10.231], [0.782, 3.968, 12.782], [3.9, 7.898, 9.462], [1.112, 4.947, 7.862], [1.286, 8.006, 6.215], [8.762, 3.105, 12.23], [3.705, 2.334, 10.558], [4.82, 10.1, 6.25], [6.773, 6.34, 7.647], [9.257, 6.757, 13.162], [10.011, 7.86, 10.063], [9.26, 3.594, 6.163], [5.319, 1.043, 6.739], [2.652, 3.088, 9.578], [4.53, 0.292, 11.976], [3.288, 1.301, 11.728], [9.29, 6.03, 7.845], [9.034, 8.709, 6.136], [0.013, 8.662, 5.486], [8.076, 6.075, 6.764], [2.578, 8.879, 5.826], [1.52, 6.485, 5.737], [8.101, 0.973, 6.239], [6.388, 9.104, 12.519], [4.889, 9.243, 11.874], [10.088, 7.553, 11.72], [3.771, 8.342, 12.73], [3.565, 8.89, 8.255], [4.25, 2.17, 6.343], [0.715, 9.152, 15.662], [8.107, 0.639, 12.604], [6.889, 5.33, 23.807], [7.526, 3.846, 20.769], [4.177, 5.567, 23.907], [7.079, 9.325, 18.828], [3.156, 8.756, 18.694], [3.328, 9.504, 21.74], [5.242, 0.504, 15.5], [4.294, 1.664, 23.946], [8.201, 0.216, 23.949], [6.308, 8.305, 17.187], [8.867, 5.2, 16.232], [0.234, 1.199, 19.493], [10.42, 1.4, 13.728], [6.958, 7.258, 23.121], [1.395, 3.523, 22.338], [5.255, 7.28, 24.34], [10.475, 3.447, 23.926], [6.166, 0.233, 20.298], [3.167, 5.797, 18.702], [2.934, 5.208, 16.666], [1.05, 3.009, 18.85], [3.404, 2.781, 19.413], [8.154, 1.378, 21.502], [9.734, 5.19, 19.198], [9.551, 9.038, 23.742], [8.987, 10.092, 19.264], [7.848, 5.619, 19.844], [1.04, 5.139, 17.352], [1.265, 5.377, 19.466], [8.018, 8.015, 24.514], [8.304, 6.14, 21.976], [9.167, 5.067, 23.501], [5.684, 1.914, 22.514], [4.064, 10.09, 19.951], [2.708, 2.074, 22.865], [4.887, 5.354, 22.092], [2.638, 1.179, 20.404], [2.323, 4.98, 23.344], [2.972, 10.456, 24.106], [8.476, 8.971, 22.032], [6.379, 3.836, 22.359], [6.026, 5.976, 19.234], [5.384, 8.538, 19.602], [6.8, 5.681, 14.419], [10.25, 6.727, 23.987], [4.166, 8.894, 23.576], [4.76, 7.117, 18.323], [7.208, 2.049, 19.702], [4.624, 3.614, 24.421], [5.485, 10.475, 24.067], [8.012, 3.254, 23.405], [9.126, 2.212, 18.795], [1.071, 7.072, 20.581], [9.801, 3.832, 17.605], [3.645, 3.289, 17.338], [9.378, 1.759, 23.284], [10.149, 1.344, 11.027], [0.199, 0.31, 23.894], [3.061, 7.345, 16.448], [1.507, 2.85, 14.227], [6.821, 0.074, 22.441], [9.937, 8.514, 20.122], [5.281, 2.817, 19.904], [2.87, 7.308, 23.802], [1.68, 0.178, 22.373], [5.127, 5.721, 16.579], [1.287, 6.785, 22.595], [5.792, 8.728, 22.173], [0.287, 1.846, 21.68], [0.107, 5.059, 21.916], [0.829, 8.754, 22.71], [2.408, 4.139, 20.654], [2.566, 4.287, 14.996], [6.854, 0.815, 17.968], [0.918, 0.224, 17.796], [0.696, 10.019, 20.574], [3.8, 1.478, 16.467], [9.328, 7.555, 15.802], [2.068, 0.385, 11.134], [0.125, 7.876, 18.241], [6.878, 2.932, 15.426], [8.152, 7.658, 19.495], [0.212, 6.038, 11.327], [7.322, 4.793, 11.227], [7.083, 1.09, 16.042], [6.895, 4.713, 16.334], [2.895, 2.079, 13.054], [0.136, 0.595, 15.903], [5.126, 7.734, 15.003], [2.15, 1.18, 15.462], [1.684, 8.712, 17.384], [2.532, 6.013, 12.437], [8.084, 5.207, 13.008], [10.442, 2.616, 16.032]]}, "structure_after_r2SCAN": {"cell_angstrom": [10.5, 10.5, 30.0], "elements": "O O O Si O O Si Si O O O O O O Si O O Si Si O O O Si O O Si Si Si Si O O O Si Si O O O O O O O O O Si O Si O O O O O O Si Si Si O Si O Si O Si O O Si O Si Si O O O O O O O Hf Hf O O O Hf O O O Hf O Hf Hf O O O O Hf O Hf O O Hf O Hf O Hf O O Hf O Hf O O O O O O Hf O O O O Hf Hf Hf O O O O O Hf O Hf O O O Hf Hf Hf O O Hf O Hf O O O O O O O O O Sn Sr O O O O O O Sn Sn O Sn Sr O Sn O Sn O", "tags": "0101010001001100011110011111000000101000011100110011001110000000111100112121111221111222211111112111122221221222211122112221111212112112212211211111111111111111111111", "positions_angstrom": [[1.491, 1.993, 9.109], [4.16, 0.493, 17.824], [9.067, 2.102, 5.603], [2.455, 7.585, 12.022], [9.126, 8.83, 7.76], [8.949, 10.158, 15.451], [10.117, 4.784, 8.484], [3.852, 3.66, 6.772], [1.049, 8.034, 7.827], [5.017, 8.63, 10.377], [8.272, 7.332, 5.76], [5.706, 0.946, 8.33], [7.568, 2.301, 9.928], [0.425, 10.169, 8.944], [5.2, 6.271, 7.386], [8.322, 10.027, 5.565], [3.523, 3.583, 8.332], [0.958, 0.724, 9.963], [1.432, 5.044, 11.757], [2.083, 4.212, 10.529], [8.93, 8.704, 12.006], [2.605, 4.09, 5.859], [10.39, 8.672, 8.763], [1.03, 8.252, 12.354], [8.012, 4.218, 17.493], [9.54, 1.335, 12.373], [7.738, 9.698, 11.745], [8.404, 3.48, 10.701], [1.323, 4.971, 6.234], [8.034, 4.657, 5.956], [4.728, 7.453, 6.38], [4.507, 6.543, 8.834], [7.152, 0.854, 9.081], [3.943, 8.838, 6.676], [2.655, 7.632, 10.412], [4.949, 4.838, 6.682], [9.678, 4.223, 9.966], [9.481, 3.463, 7.78], [6.614, 1.457, 5.884], [8.233, 0.871, 7.862], [0.058, 4.29, 5.494], [7.339, 10.189, 10.216], [0.732, 4.117, 12.894], [3.906, 7.897, 9.456], [1.112, 4.947, 7.862], [1.286, 8.006, 6.215], [9.001, 2.878, 12.188], [3.802, 2.213, 10.389], [4.82, 10.1, 6.25], [6.773, 6.34, 7.647], [9.479, 6.692, 13.135], [10.039, 7.927, 10.088], [9.26, 3.594, 6.163], [5.319, 1.043, 6.739], [2.682, 3.05, 9.571], [4.569, 0.28, 11.966], [3.314, 1.161, 11.5], [9.29, 6.03, 7.845], [9.034, 8.709, 6.136], [0.013, 8.662, 5.486], [8.076, 6.075, 6.764], [2.578, 8.879, 5.826], [1.52, 6.485, 5.737], [8.101, 0.973, 6.239], [6.396, 9.046, 12.494], [4.908, 9.225, 11.854], [10.137, 7.53, 11.732], [3.8, 8.333, 12.698], [3.565, 8.89, 8.255], [4.25, 2.17, 6.343], [0.96, 8.832, 15.28], [8.147, 0.529, 12.606], [7.244, 4.892, 23.364], [7.787, 3.422, 20.241], [4.532, 5.129, 23.464], [7.4, 8.9, 18.363], [3.361, 8.343, 18.338], [3.665, 9.057, 21.292], [5.46, -0.012, 15.118], [4.648, 1.227, 23.504], [8.556, -0.222, 23.506], [6.91, 7.907, 16.681], [9.116, 4.534, 15.135], [0.324, 0.806, 19.088], [10.61, 1.088, 13.539], [7.313, 6.82, 22.678], [1.75, 3.085, 21.895], [5.61, 6.842, 23.897], [10.83, 3.01, 23.484], [6.456, -0.209, 19.934], [3.366, 5.417, 18.32], [3.133, 4.911, 16.258], [1.1, 2.687, 18.526], [3.734, 2.343, 18.98], [8.529, 0.95, 21.057], [10.008, 4.872, 18.792], [9.906, 8.6, 23.3], [9.256, 9.771, 18.896], [8.118, 5.27, 19.42], [1.247, 4.748, 16.914], [1.504, 4.898, 19.097], [8.372, 7.578, 24.071], [8.659, 5.702, 21.533], [9.522, 4.629, 23.058], [6.039, 1.476, 22.071], [4.34, 9.698, 19.488], [3.062, 1.636, 22.422], [5.242, 4.916, 21.65], [3.032, 0.766, 20.013], [2.678, 4.542, 22.901], [3.326, 10.018, 23.664], [8.831, 8.533, 21.589], [6.734, 3.398, 21.916], [6.232, 5.61, 18.96], [5.674, 8.192, 19.041], [6.967, 5.633, 14.203], [10.605, 6.289, 23.544], [4.521, 8.456, 23.134], [4.955, 6.646, 18.0], [7.47, 1.524, 19.34], [4.979, 3.177, 23.979], [5.84, 10.037, 23.624], [8.367, 2.816, 22.962], [9.215, 1.897, 18.25], [1.33, 6.658, 20.149], [10.031, 3.499, 17.198], [3.848, 2.954, 16.965], [9.733, 1.321, 22.841], [10.207, 1.061, 10.938], [0.554, -0.128, 23.451], [3.23, 7.011, 16.059], [1.598, 2.729, 14.087], [7.176, -0.364, 21.998], [10.259, 8.125, 19.754], [5.604, 2.369, 19.415], [3.225, 6.87, 23.36], [2.035, -0.26, 21.93], [5.269, 5.423, 16.29], [1.642, 6.347, 22.152], [6.146, 8.291, 21.731], [0.624, 1.424, 21.239], [0.47, 4.617, 21.443], [1.184, 8.316, 22.267], [2.747, 3.678, 20.206], [3.079, 3.896, 14.588], [7.073, 0.37, 17.567], [1.143, -0.076, 17.416], [0.997, 9.65, 20.117], [4.125, 1.201, 15.994], [9.37, 7.437, 15.561], [2.209, 0.156, 10.841], [0.326, 7.586, 17.814], [6.559, 2.53, 15.366], [8.453, 7.289, 19.121], [0.331, 6.062, 11.219], [7.638, 4.701, 11.433], [7.278, 0.66, 15.635], [7.003, 4.455, 15.818], [2.634, 1.999, 12.638], [0.434, 0.258, 15.493], [5.418, 7.514, 14.658], [2.428, 0.936, 15.064], [1.921, 8.382, 16.994], [2.571, 6.021, 12.468], [8.604, 4.957, 13.19], [10.76, 2.28, 15.737]]}, "run_times": ["melt and quench of 2 cells with the learned potential PET-MAD, 64 runs (166 atoms): 2,169 to 5,450 s each on 4 vCPUs (AMD EPYC, Intel Xeon).", "r²SCAN relaxation, 127 runs (166 atoms): 110 to 1,096 s each on 16 vCPUs (AMD EPYC, Intel Xeon).", "HSE06 single point, 4 runs (166 atoms): 696 to 1,161 s each on 16 vCPUs (Intel Xeon)."]}